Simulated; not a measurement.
{"formula": "La3Pd9PtB2", "space_group": "P-3m1", "property": "optical response and colour of a metal", "method": {"name": "r²SCAN", "program": "dft", "known_error": "In our tests on 21 metals, its reflectance near 633 nm missed the measured one by 4 percentage points in the median, but by 19 to 28 in copper, TiN and AuAl₂, and in an earlier test by 38 in VN."}, "notes": ["The spectrum is that of independent particles, without local fields or spin–orbit coupling. The free electrons' damping isn't calculated, but taken as 0.1 eV. The transitions between bands are smeared by 0.1 eV, and their lifetimes, which would smooth peaks and dips, are left out.", "A reflectance is a flat surface's at normal incidence, and the colour is that of its mirror reflection in daylight. They and ε are means over polarisations. The film is free-standing and has that mean ε, and the sunlight is AM1.5G. The sphere is far smaller than the wavelength, and a value for a range is a mean over photon energy.", "r²SCAN misplaces the f levels of La, so the transitions from or to them are unreliable.", "The lowest plasmon is taken as the first energy at which ε₁ rises through zero with an ε₂ under 2, or under 5 if that zero is sharp. The strongest peak of energy loss can lie far higher. Over 8 eV ε₁ often grazes zero, so the plasmon can be many eV wide, and another zero could have counted. Its energy hasn't been tested against measurement."], "structure": {"cell": {"a": 5.744, "c": 9.538}, "sites": [["La", "1a", 0, 0, 0], ["La", "2d", "1/3", "2/3", 0.3933], ["Pd", "3e", 0.5, 0, 0], ["Pd", "6i", 0.1657, 0.8343, 0.7256], ["Pt", "1b", 0, 0, 0.5], ["B", "2d", "1/3", "2/3", 0.8545]], "relaxed_in": "r²SCAN", "starting_structure": "a calculated one from the Alexandria database"}, "values": {"unscreened_plasma_energy_of_free_electrons_eV": 2.72, "least_unscreened_plasma_energy_over_polarisations_eV": 2.54, "polarisation_of_plasmon_and_onset": "along c", "lowest_plasmon_eV": 9.55, "interband_onset_eV": null, "reflectance_percent": {"450 nm": 44, "550 nm": 49, "633 nm": 53, "650 nm": 53}, "permittivity_at_633_nm": {"ε1": -0.48, "ε2": 18}, "interband_ε2": {"0.5 eV": 53, "0.75 eV": 46, "1 eV": 31, "1.25 eV": 27, "1.5 eV": 25, "2 eV": 17, "3 eV": 12, "5 eV": 8.4}, "plasmonic_quality_−ε1/ε2_at_633_nm": 0.03, "colour_CIELAB": {"L*": 76, "a*": 0, "b*": 5, "C*": 5}, "sunlight_absorbed_by_an_opaque_piece_percent": 46, "daylight_through_a_10_nm_film_percent": 28, "width_of_hyperbolic_range_eV": 0.0, "absorption_of_a_small_sphere_in_water_um2_per_um3": {"400 to 700 nm": 18, "700 to 1350 nm": 5.3}, "mean_interband_ε2_from_800_to_2500_nm": 35}, "ground_state": {"method": "r²SCAN", "program": "dft", "energy_above_hull_meV_per_atom": 82, "magnetic_order": "none"}, "notes_on_the_results": {"notes": ["The free electrons' plasma energy is 2.72 eV (2.5 across c and 3.0 along c). The plasmon is given for light polarised along c, where the crystal conducts best. That polarisation's ε₁ first rises through zero at 0.33 eV, but with an ε₂ of 90 that is too damped to count as a plasmon. The lowest zero that is sharp, or has little loss, is the plasmon at 9.55 eV.", "For light polarised along c, the ε₂ of the transitions between bands is already over 1 at 0.3 eV, the lowest energy that is looked at, so no onset is given. A clear window, in which it stays under 1 just above the plasmon, is looked for only where the plasmon lies under 5 eV.", "At 633 nm, by axis, ε is 0.38 + 19i across c and −2.2 + 15i along c.", "The absorption of a small sphere of it in water has no strong, clear peak between 0.5 and 5 eV, but rises to 56 μm² per μm³ by 5 eV. The sphere's plasmon needs ε₁ near −3.5 and a small ε₂.", "From 0.70 eV to 3.11 eV, ε₁ is negative for one polarisation and positive for another, and that is the widest of several such stretches. But to count as hyperbolic it has to be larger in size than ε₂ in both, and no such range is 0.05 eV wide. Within that stretch it comes nearest at 1.12 eV, where ε is 9.4 + 28i across c and −11 + 29i along c."]}, "run_times": {"this_property": ["r²SCAN single point with independent-particle optics (15 atoms, 288 k-points, 277 bands, k·p interpolation between the k-points): 8.0 min on 4 vCPUs (Intel Xeon)."]}}